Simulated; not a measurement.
{"formula": "InWO2", "space_group": "C2/m", "property": "relaxed structure and formation energy", "method": {"name": "r²SCAN+U (U = 3 eV on W)", "program": "dft", "known_error": "On oxides and halides with a U in our tests, it missed measured formation enthalpies by 0.03 eV per atom and volumes by 1% on average. Its competing phases and elements may have used any of our builds. Put on one zero, their energies agreed within 0.13 meV per atom in nine of ten, but about one magnetic run in fifty ended in another state."}, "notes": ["The values with spin–orbit coupling rest on a further run, with no atom moved and the spins started along c. All the others leave it out.", "The hull is built from a list of measured and predicted phases of these elements, in the same method. Most of those were relaxed by a learned potential and then loosely by DFT, which in a few left the potential's cell as it was.", "The energies of the metals with a U, and of O₂, F₂ and Cl₂, each have a shift that is fitted to measured formation enthalpies.", "The states at the Fermi level are averaged over about 0.1 eV.", "The formation energy is relative to tetragonal In, W's fitted energy and O₂'s fitted energy.", "Our list of phases has no other structure of this formula, so none was compared.", "The formation energy isn't corrected for spin–orbit coupling.", "The magnetic orders were compared without spin–orbit coupling, which is strong on W, and can change which is lowest.", "r²SCAN+U can choose the wrong magnetic order, or give one to a crystal that really has none."], "caution": "Some of these results are doubtful; see the notes after them.", "values": {"formation_energy_eV_per_atom": -1.326, "energy_above_hull_meV_per_atom": 268, "band_gap_eV": 0.0, "states_at_fermi_level_per_eV_per_atom": 0.18, "unenhanced_sommerfeld_coefficient_mJ_per_K2_per_mol_of_atoms": 0.42, "density_g_per_cm3": 9.28, "volume_Å3_per_atom": 14.79, "magnetic_order": "antiferromagnetic", "kind_of_order_is_decided_in_this_method": true, "net_moment_μB_per_formula_unit": 0.0, "band_gap_with_spin_orbit_eV": 0.0, "states_at_fermi_level_with_spin_orbit_per_eV_per_atom": 0.17, "dimensions_of_bonding": 3, "is_polar": false, "nearest_neighbours_Å": {"W–O": 2.13, "In–O": 2.31}, "neighbours": {"In": "2 O at 2.31 Å (180° apart) and 4 In at 3.11 Å", "W": "6 O at 2.13 Å [WO₆ octahedron, angles 78 to 102°]", "O": "3 W at 2.13 Å and 1 In at 2.31 Å"}, "shortest_distances_of_other_pairs_Å": {"W–W": 3.11, "In–W": 3.85}, "lowest_mixture_of_other_formulas": [{"formula": "In2O3", "space_group": "Ia-3", "share_of_atoms": 0.5, "formation_energy_eV_per_atom": -1.94, "structure_is_from": "the Materials Project"}, {"formula": "InWO4", "space_group": "Cmmm", "share_of_atoms": 0.3, "formation_energy_eV_per_atom": -2.081, "structure_is_by_analogy": true}, {"formula": "W", "share_of_atoms": 0.2}], "energy_above_that_mixture_meV_per_atom": 268}, "structure": {"cell": {"a": 5.269, "b": 3.319, "c": 6.947, "beta": 103.09}, "sites": [["In", "2a", 0, 0, 0], ["W", "2d", 0, 0.5, 0.5], ["O", "4i", 0.1034, 0, 0.3409]], "relaxed_in": "r²SCAN+U (U = 3 eV on W)", "before_relaxation": {"source": "a calculated one from the Alexandria database", "space_group": "R-3m", "cell": {"a": 3.351, "c": 20.054}, "sites": [["In", "3a", 0, 0, 0], ["W", "3b", 0, 0, 0.5], ["O", "6c", 0, 0, 0.1165]]}}, "notes_on_the_results": {"notes": ["DFT reaches this structure both by itself and after a learned potential has taken the relaxation's first steps. No distortion of lower symmetry was looked for, except any that an order of spins or orbitals brings, so the crystal may be unstable against one.", "The crystal's relaxation began in space group R-3m with 4 atoms in the primitive cell, and didn't keep that symmetry.", "Through its 6 O, W shares edges with 6 W. That count leaves out In.", "The lowest calculated mixture of competing phases rests on the fitted energy of W, with which that metal's compounds are usually off by 0.1 eV for each of its atoms, and seldom by over 0.3. Alloys and other metal-rich compounds of W are left out in r²SCAN+U, and one of them might lower the mixture.", "Against the structure on which the magnetic orders were first compared, the lowest one's relaxation strains the crystal by up to 7.5% and shifts atoms by up to 0.12 Å.", "Occupations of the d shells' natural orbitals, out of 1 for each spin, with U = 3 eV on W: W, majority 0.96 × 2, 0.90, 0.30, 0.28 and minority 0.25 × 2, 0.13, 0.11, 0.09.", "The electrons with a U may settle in several states, and this is the lowest that a search found in this cell.", "Its electrons could fill whole bands, but these overlap the next by at least 0.90 eV.", "A U works against bonds between atoms of Mo or W, and favours moments in their place. In our tests the U stretched the Mo–Mo pairs of four halides 0.6 to 0.7 Å beyond their measured lengths, which r²SCAN alone missed by 0.2 to 0.3. It stretched two other crystals' by 0.2, and left several as they were. In this crystal, atoms of Mo or W have moments, and their polyhedra share edges or faces. Not all such neighbours really bond. But if these do, their moments, their couplings and the gap may be false, and a form with shorter bonds may be more stable. An oxide may also seem much more stable than it is: of 36 with such moments, the U lowered the energy above the hull in 28, and by over 100 meV per atom in 11.", "The crystal comes out as a metal with its U, which suits insulators: a U favours moments, and an order of charges or orbitals that would open a gap can be missed."]}, "run_times": {"relaxation_and_ground_state": ["The learned potential PET-MAD, first guess at the structure, which DFT may not use (4 atoms): 11 s on 4 vCPUs (Intel Xeon).", "r²SCAN+U single point, 43 runs: from 5 s (4 atoms, 675 k-points, light settings) to 19 s (8 atoms, 256 k-points, spin-polarised, light settings) on 4 vCPUs (AMD EPYC), summing to 7.7 min.", "r²SCAN+U single point, 31 runs (spin-polarised): from 6 s (8 atoms, 392 k-points, light settings) to 73 s (16 atoms, 1,568 k-points) on 16 vCPUs, summing to 9.6 min.", "r²SCAN+U relaxation, 4 runs (4 atoms): from 14 s (256 k-points, spin-polarised, 5 steps) to 30 s (722 k-points, spin-polarised, 8 steps) on 4 vCPUs (AMD EPYC), summing to 85 s.", "r²SCAN+U relaxation, 38 runs: from 11 s (4 atoms, 784 k-points, 8 steps) to 2.9 min (16 atoms, 1,568 k-points, spin-polarised, 8 steps) on 16 vCPUs, summing to 27 min.", "r²SCAN+U search for the lowest filling of the orbitals, 5 runs (spin-polarised, light settings): from 4 s to 21 s (both of those: 4 atoms, 49 k-points) on 4 vCPUs (AMD EPYC), summing to 55 s.", "r²SCAN+U single point, 2 runs (light settings): 4 s (4 atoms, 400 k-points) and 32 s (8 atoms, 200 k-points, spin-polarised) on 4 vCPUs (AMD EPYC).", "r²SCAN+U single point with band energies (8 atoms, 1,600 k-points, bands at 484 k-points, spin-polarised): 28 s on 16 vCPUs (AMD EPYC).", "r²SCAN+U single point with density of states (8 atoms, 189 k-points, 1,512-point k-mesh for the density of states, spin-polarised): 12 s on 16 vCPUs (AMD EPYC).", "r²SCAN+U+SOC single point with density of states (8 atoms, 189 k-points, 1,512-point k-mesh for the density of states): 89 s on 16 vCPUs (AMD EPYC).", "Together these used 11 vCPU-hours."]}}